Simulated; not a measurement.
{"formula": "ErAu3Al7", "space_group": "R-3c", "property": "relaxed structure and formation energy", "method": {"name": "r²SCAN", "program": "our DFT code", "known_error": "On compounds of trivalent lanthanides with 4f in the core in our tests, it missed measured volumes by 1.5% and five formation enthalpies by 0.1 eV per atom on average. Its competing phases and elements may have used one too. Put on one zero, their energies agreed within 0.13 meV per atom in nine of ten, but about one magnetic run in fifty ended in another state."}, "notes": ["A learned potential took the relaxation's first steps, and DFT finished it. No distortion of lower symmetry was looked for, except any that an order of spins or orbitals brings, so the crystal may be unstable against one.", "The values with spin–orbit coupling rest on a further run, with no atom moved. All the others leave it out. The coupling's change in the states at the Fermi level is from a coarse mesh of k-points, which in our tests left it up to 0.06 per eV per atom off.", "The hull is built from a list of measured and predicted phases of these elements, in the same method. Most of those were relaxed by a learned potential and then loosely by DFT, which in a few left the potential's cell as it was.", "The states at the Fermi level are averaged over about 0.1 eV.", "A label such as Al1 counts that element's sites, in the structure's order.", "The formation energy is relative to hcp Er (taken without spin, though weak 5d moments would lower it by about 20 meV per atom), fcc Au and fcc Al.", "Our list of phases has no other structure of this formula, so none was compared.", "Er is calculated as trivalent, with its 4f electrons held in the core, so their moment and levels are left out. Its PAW file is pslibrary's, regenerated with an added f projector that was set by agreement with VASP.", "Holding 4f in the core leaves false steps in formation energy from one lanthanide to the next. The energy above the hull mostly cancels these steps. A frozen 4f shell overstates the lanthanides' contraction. In our r²SCAN tests against measured cells, insulators' volumes were typically 2% too large with Pr or Nd and 1 to 2% too small with Dy to Tm, against 0.5% too large with Y, La or Lu.", "Its values with spin–orbit coupling are our DFT code's without it, plus the changes that VASP finds in r²SCAN, since our DFT code can't add it with our PAW files that hold 4f electrons in the core."], "values": {"formation_energy_eV_per_atom": -0.554, "energy_above_hull_meV_per_atom": 0, "band_gap_eV": 0.0, "states_at_fermi_level_per_eV_per_atom": 0.18, "unenhanced_sommerfeld_coefficient_mJ_per_K2_per_mol_of_atoms": 0.42, "density_g_per_cm3": 8.07, "volume_Å3_per_atom": 17.71, "magnetic_order_without_4f_moments": "none", "formation_energy_with_spin_orbit_eV_per_atom": -0.557, "band_gap_with_spin_orbit_eV": 0.0, "states_at_fermi_level_with_spin_orbit_per_eV_per_atom": 0.18, "dimensions_of_bonding": 3, "is_polar": false, "nearest_neighbours_Å": {"Au–Al": 2.57, "Er–Au": 3.22}, "neighbours": {"Er": "6 Au at 3.22 Å and 12 Al (6 at 3.29 and 6 at 3.35 Å)", "Au": "7 Al at 2.57 to 2.65 Å and 2 Er at 3.22 Å", "Al1": "3 Au at 2.62 Å and 6 Al at 2.86 Å", "Al2": "3 Au (1 at 2.57, 1 at 2.58 and 1 at 2.65 Å), 5 Al (2 at 2.79, 1 at 2.86 and 2 at 2.87 Å) and 2 Er at 3.29 and 3.35 Å"}, "lowest_mixture_of_other_formulas": [{"formula": "AuAl2", "space_group": "Fm-3m", "share_of_atoms": 0.545, "formation_energy_eV_per_atom": -0.483, "structure_is_from": "the Materials Project"}, {"formula": "ErAuAl3", "space_group": "I4mm", "share_of_atoms": 0.455, "formation_energy_eV_per_atom": -0.622, "structure_is_by_analogy": true}], "energy_above_that_mixture_meV_per_atom": -8}, "measured": ["Measured at an unlisted temperature: a = 8.006 Å and c = 20.920 Å (Latturner et al., Journal of Solid State Chemistry 170, 48, 2003; COD 1537604). The relaxed volume is 0.7% larger. In the measured cell, the relaxed fractional coordinates put every atom within 0.02 Å of its measured place.", "Measured: volume 17.59 Å³/atom (diffraction)."], "structure": {"cell": {"a": 8.032, "c": 20.919}, "sites": [["Er", "6b", 0, 0, 0], ["Au", "18e", 0.3258, 0, 0.25], ["Al", "6a", 0, 0, 0.25], ["Al", "36f", 0.0101, 0.2053, 0.1371]], "relaxed_in": "r²SCAN", "before_relaxation": {"source": "a measured one from the Crystallography Open Database", "space_group": "R-3c", "cell": {"a": 8.006, "c": 20.92}, "sites": [["Er", "6b", 0, 0, 0], ["Au", "18e", 0.3259, 0, 0.25], ["Al", "6a", 0, 0, 0.25], ["Al", "36f", 0.0108, 0.2079, 0.1371]]}}, "notes_on_the_results": {"notes": ["The relaxed crystal is itself among the listed phases, one from the Materials Project, and the Materials Project or the COD lists a sample in its space group.", "No lower state came from starting with parallel spins."]}, "run_times": {"relaxation_and_ground_state": ["The learned potential PET-OMat, first guess at the structure, which DFT may not use (22 atoms): 15 s on 4 vCPUs (AMD EPYC).", "Our DFT code, r²SCAN single point, 2 runs (22 atoms): 20 s (3×3×3 k-mesh, spin-polarised) and 20 s (108 k-points, light settings) on 4 vCPUs (AMD EPYC).", "Our DFT code, r²SCAN single point, 3 runs (22 atoms): from 11 s (108 k-points, spin-polarised, light settings) to 20 s (6×6×6 k-mesh) on 16 vCPUs (AMD EPYC), summing to 46 s.", "Our DFT code, r²SCAN relaxation (22 atoms, 100 k-points, 4 steps): 15 s on 16 vCPUs (AMD EPYC).", "Our DFT code, r²SCAN single point with band energies (22 atoms, 5×5×5 k-mesh, bands at 65 k-points): 18 s on 16 vCPUs (AMD EPYC)."]}}